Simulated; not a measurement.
{"formula": "Ta4AlC3", "space_group": "P6_3/mmc", "property": "the optical frequencies, with the atoms that move in each", "method": {"name": "lattice dynamics at Γ, starting from the crystal as relaxed in LDA", "program": "our DFT code", "run_in": "LDA", "as_run": ["Our DFT code calculated the vibrations at Γ by perturbation theory in LDA, for the relaxed crystal."], "in_general": "The harmonic frequencies at the zone centre of the primitive cell are calculated in the ground state's own method and magnetic order, for a metal or an insulator. They leave out the longitudinal shift, anharmonicity and the rest of the zone, so they can't show that a crystal is stable. Against 15 or more crystals' measurements, r²SCAN's and HSE06's highest frequency was typically 2 or 3% off, more if soft. Our DFT code gives the force constants, or VASP the forces on displaced atoms, from which our own scripts take them. The scripts impose the crystal's symmetry and the acoustic sum rule, and find the modes.", "caveats": ["Two forms have this group. This is α, of the Ti₄AlN₃ type, and β is calculated apart."]}, "notes": ["Our DFT code calculated the vibrations at Γ by perturbation theory in LDA, for the relaxed crystal."], "values": {"lowest_optical_vibration_at_Γ_in_cm⁻¹": 41, "highest_vibration_at_Γ_without_the_longitudinal_shift_in_cm⁻¹": 703}, "structure": {"cell": {"a": 3.093, "c": 23.885}, "sites": [["Ta", "4e", 0, 0, 0.1574], ["Ta", "4f", "1/3", "2/3", 0.0552], ["Al", "2c", "1/3", "2/3", 0.25], ["C", "2a", 0, 0, 0], ["C", "4f", "1/3", "2/3", 0.6082]], "relaxed_in": "LDA", "starting_structure": "a measured one from the Crystallography Open Database"}, "notes_on_the_results": {"notes": ["Optical vibrations at Γ in cm⁻¹, each with the element that has the largest share of its kinetic energy: 41 (×2, 95% Ta), 60 (95% Ta), 68 (×2, 91% Ta), 85 (×2, 97% Ta), 102 (91% Ta), 124 (×2, 92% Ta), 132 (97% Ta), 132 (×2, 99% Ta), 132 (×2, 95% Ta), 138 (×2, 100% Ta), 180 (×2, 89% Al), 181 (×2, 89% Al), 182 (95% Ta), 195 (100% Ta), 213 (97% Ta), 219 (100% Ta), 341 (92% Al), 343 (91% Al), 575 (×2, 97% C), 575 (×2, 97% C), 630 (95% C), 630 (95% C), 669 (×2, 98% C), 671 (×2, 98% C), 672 (×2, 97% C), 673 (97% C), 673 (97% C), 675 (×2, 97% C), 703 (100% C), 703 (100% C).", "Each element's frequency in cm⁻¹, if one of its atoms moved in every primitive cell, all in step, with the other atoms held, as a root mean square over sites and directions: Ta 155, Al 238 and C 642. That leaves out the forces between an atom and its own copies, the nearest 3.1 Å away, so an atom that moved alone could be far faster. The root mean square of all the frequencies at Γ, with the three acoustic ones as zero, is 417 cm⁻¹."]}, "run_times": {"this_calculation": ["Our DFT code, LDA DFPT Γ-point phonons with their ground state (16 atoms, 768 k-points): 3.0 min on 16 vCPUs (AMD EPYC)."]}}